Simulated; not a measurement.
{"formula": "La2NiMnO6", "space_group": "P2_1/c", "property": "lattice thermal conductivity", "of": {"temperature_K": 300}, "method": {"name": "the phonons' Boltzmann equation with three-phonon, four-phonon and isotope scattering but none by spins, and wave-like tunnelling between branches, on forces from r²SCAN+U", "program": "The DFT code, phono3py 4.13 and FourPhonon 1.3, with our own scripts for the force constants", "known_error": "In our test of r²SCAN near 300 K on 44 crystals that are bonded in three dimensions, it lay typically 13% above single crystals' measured values and 50% above polycrystals', and one in ten was off by a factor of 2. None of those was a metal or a magnet, or held hydrogen."}, "notes": ["The crystal is taken as perfectly ordered, and any mixing of its elements on one kind of site, as in a solid solution, would usually lower the conductivity, and greatly if their masses differ widely.", "The conductivity is a mean over directions, for the perfect lattice as it is at 0 K, whether or not that survives to this temperature.", "The force constants were fitted to the forces in 70 randomly displaced supercells, with Born charges found by perturbation theory with PBEsol+U, on the crystal as relaxed in that, with a U of 3.9 eV on Mn and 6.2 eV on Ni.", "The forces are those of the ferromagnetic state that was calculated, at 0 K. Heat that the spins carry is left out, and so is their scattering of phonons. That scattering would lower the lattice's part, above all where the spins are disordered. In our test at 300 K, MnF₂, MnO and MnTe, and NiO and Fe₂O₃ with a U, came out at 0.7 to 1.4 times their measured conductivities, but Cr₂O₃ at 3.4 times.", "The strongest bonds set the cubic forces' share, which says little of a loosely held atom.", "The carriers' medians are weighted by the heat that each mode carries, and that of the free path needn't be the product of the other two. These medians follow whichever modes still carry the heat, so more scattering can raise them.", "Branches are counted from the lowest at each wavevector.", "The phonons' mesh has 315 wavevectors, and a listed mode's share of the heat is that of all its equivalent wavevectors together. The modes nearest Γ also stand for the longer waves that the mesh misses, so their shares, and those of the lowest frequencies, depend on the mesh.", "Tunnelling between branches is in the conductivity, and is left out of the shares of the heat and of the medians.", "An element's sites are numbered in the order in which the structure lists them.", "The heat capacity and the diffusivity too are the vibrations' alone.", "Wavevectors q are in the reciprocal axes of the conventional cell.", "The remaining notes are on the crystal's structure and ground state.", "In our tests on oxides, the gap in r²SCAN with a U missed measured ones by 0.5 eV on average, and was about as often too wide as too narrow.", "r²SCAN+U can choose the wrong magnetic order, or give one to a crystal that really has none."], "structure": {"cell": {"a": 5.51, "b": 5.472, "c": 9.492, "beta": 125.33}, "sites": [["La", "4e", 0.2546, 0.0223, 0.7498], ["Ni", "2a", 0, 0, 0], ["Mn", "2d", 0.5, 0, 0.5], ["O", "4e", 0.1911, 0.0081, 0.2585], ["O", "4e", 0.2708, 0.7181, 0.036], ["O", "4e", 0.3199, 0.2324, 0.0362]], "relaxed_in": "r²SCAN+U (U = 2.4 eV on Ni and 1.7 eV on Mn)", "starting_structure": "a calculated one from the Materials Project"}, "values": {"conductivity_W_per_m_K": 4.0, "conductivity_by_axis_W_per_m_K": {"a": 4.5, "b": 4.0, "c": 3.9}, "principal_conductivities_W_per_m_K": [3.5, 4.0, 4.5], "isotopically_pure_conductivity_W_per_m_K": 4.0, "conductivity_in_100_nm_grains_W_per_m_K": 3.0, "conductivity_by_axis_within_one_100_nm_grain_W_per_m_K": {"a": 3.2, "b": 3.1, "c": 2.8}, "frequency_below_which_heat_is_carried_in_100_nm_grains_cm-1": {"50%": 73, "90%": 271}, "percent_of_heat_by_the_lowest_three_branches_in_100_nm_grains": 59, "lattice_thermal_diffusivity_mm2_per_s": 1.4, "isochoric_heat_capacity_MJ_per_m3_K": 2.83, "heat_carriers": {"median_free_path_nm": 27, "median_speed_km_per_s": 2.9, "median_lifetime_ps": 8.8, "percent_of_heat_capacity_that_carries_half_the_heat": 0.61}, "frequency_below_which_heat_is_carried_cm-1": {"50%": 62, "90%": 233}, "percent_of_heat_by_frequency_cm-1": {"0 to 50": 34, "50 to 100": 40, "100 to 150": 6, "150 to 200": 5, "200 to 250": 6, "250 to 300": 2, "300 to 350": 1, "350 to 400": 1, "over 400": 4}, "percent_of_heat_by_branch": {"1": 24, "2": 30, "3": 16, "4": 2, "5": 3, "6": 2, "7 to 60": 23}, "modes_that_carry_the_most_heat": [{"branch": 3, "at": "q = (1/7, 0, −1/5)", "equivalent_wavevectors": 2, "frequency_cm-1": 58, "speed_km_per_s": 6.0, "lifetime_ps": 22, "percent_of_heat": 5.1}, {"branch": 2, "at": "q = (0, 0, 1/5)", "equivalent_wavevectors": 2, "frequency_cm-1": 30, "speed_km_per_s": 3.4, "lifetime_ps": 43, "percent_of_heat": 3.0}, {"branch": 2, "at": "q = (0, 1/9, 0)", "equivalent_wavevectors": 2, "frequency_cm-1": 24, "speed_km_per_s": 3.5, "lifetime_ps": 50, "percent_of_heat": 2.8}, {"branch": 3, "at": "q = (1/7, 0, 0)", "equivalent_wavevectors": 2, "frequency_cm-1": 66, "speed_km_per_s": 5.5, "lifetime_ps": 14, "percent_of_heat": 2.7}, {"branch": 1, "at": "q = (0, 1/9, 1/5)", "equivalent_wavevectors": 4, "frequency_cm-1": 37, "speed_km_per_s": 3.2, "lifetime_ps": 24, "percent_of_heat": 2.5}, {"branch": 1, "at": "q = (0, 1/9, 0)", "equivalent_wavevectors": 2, "frequency_cm-1": 23, "speed_km_per_s": 3.3, "lifetime_ps": 49, "percent_of_heat": 2.4}, {"branch": 3, "at": "q = (1/7, 1/9, −1/5)", "equivalent_wavevectors": 4, "frequency_cm-1": 69, "speed_km_per_s": 5.2, "lifetime_ps": 8.8, "percent_of_heat": 2.4}, {"branch": 2, "at": "q = (1/7, 1/9, −1/5)", "equivalent_wavevectors": 4, "frequency_cm-1": 40, "speed_km_per_s": 3.4, "lifetime_ps": 19, "percent_of_heat": 2.2}], "heat_capacity_weighted_anharmonic_linewidth_percent_of_frequency": 2.4, "cubic_forces_at_classical_thermal_displacements_percent_of_harmonic": 14, "four_phonon_percent_of_heat_carrying_phonons_scattering": 8, "tunnelling_percent_of_conductivity": 11}, "ground_state": {"method": "r²SCAN+U", "program": "dft", "energy_above_hull_meV_per_atom": 0, "magnetic_order": "ferromagnetic"}, "notes_on_the_results": {"notes": ["The direction of the lowest principal value lies 1° from the normal to a and b.", "The conductivity would be 8% higher without four-phonon scattering, and 1% lower in the relaxation-time approximation.", "Our own correction for the longest sound waves, which phono3py's mesh samples poorly, gives 16% of the conductivity.", "The grains' walls are taken to scatter every phonon. The conductivity in grains includes 0.45 W/(m K) of tunnelling, which was calculated again with the walls' scattering added to the modes' widths. The values by axis within one grain include tunnelling.", "Tunnelling isn't calculated again for the mean values without four-phonon scattering and with one isotope of each element, but is held at 0.44 W/(m K).", "By the fitted force constants, the lowest optical mode at Γ is 68 cm⁻¹, moving the atoms mostly along b, with 79% of its kinetic energy on La and 21% on O (10% on O2 and 11% on O3); and the lowest mode of the waves that double the cell, at q = (0, 0, 1/2), is 56 cm⁻¹, moving the atoms mostly along b, with 73% of its kinetic energy on La and 19% on O. A mode can be low because its atoms are heavy, so these shares needn't show which atom is held most loosely.", "A separate calculation of its harmonic spectrum, by frozen waves, found no imaginary mode at its own wavevectors."]}, "run_times": {"this_property": ["Drawing of randomly displaced supercells: 2 s on 4 vCPUs (AMD EPYC).", "r²SCAN+U single point, 74 runs (spin-polarised): from 35 s (60 atoms, 9 k-points) to 3.6 min (100 atoms, 18 k-points) on 16 vCPUs (AMD EPYC), summing to 95 min.", "PBEsol+U single point (20 atoms, 36 k-points, spin-polarised): 21 s on 4 vCPUs (AMD EPYC).", "PBEsol+U single point (20 atoms, 200 k-points, spin-polarised): 19 s on 16 vCPUs (AMD EPYC).", "PBEsol+U relaxation (20 atoms, 36 k-points, spin-polarised, 6 steps): 20 s on 16 vCPUs (AMD EPYC).", "PBEsol+U single point with band energies, 3 runs (20 atoms, 200 k-points, spin-polarised): from 18 s (bands at 10 k-points) to 25 s (bands at 93 k-points) on 16 vCPUs (AMD EPYC), summing to 65 s.", "PBEsol+U DFPT permittivity and Born charges with their ground state (20 atoms, 72 k-points, 384-point k-mesh for the field's response in a reduced basis, spin-polarised): 7.3 min on 16 vCPUs (AMD EPYC).", "phono3py and FourPhonon, phonon Boltzmann transport with three-phonon scattering and randomly sampled four-phonon processes, after a fit of force constants to given forces (20 atoms, 315 three-phonon q-points): 4.9 min on 16 vCPUs (Intel Xeon).", "Together these used 29 vCPU-hours."]}}